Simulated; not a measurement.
{"fragment": "CH2C(O)O", "formula": "C2H2O2", "face": "Ru(10-11)", "about": "Part of a network of reactions for the thermal atomic layer deposition of Ru on itself. The slab was cut from the crystal at rev-vdW-DF2's lattice (a = 2.711, c = 4.276 Å), and is 6.5 Å thick, with its lowest 50% of atoms held. In rev-vdW-DF2 its surface energy is 10% above that of the lowest face that was tried, (0001). In rev-vdW-DF2's tests of this slab with Cl, CO and an adatom, a finer k-mesh than the energies' moved an energy of adsorption by up to 0.02 eV (1.0%), a wider cell (where the site was the same) by 0.008 eV (0.4%), and more held layers by 0.09 eV (4.8%), where the percentages are of those energies' mean size.", "method": "Plane-wave PAW DFT. rev-vdW-DF2 made the structures and vibrations, from starts that learned potentials proposed, and r²SCAN+rVV10, optB88-vdW and RPBE are single points on those structures. optB88-vdW is close kin to rev-vdW-DF2, so their agreement shows little, and RPBE has no dispersion, so it binds large fragments too weakly. A star marks what is adsorbed. Each fragment is alone in its cell on a clean face, where a film that grows is crowded and rough. Energies are electronic, with no zero-point energy unless they say so. The slab is Ru56, with its lowest 28 atoms held, in a cell of 0.93 nm² by 22.5 Å, with a dipole correction. Its k-mesh is 2×2 shifted for structures and 3×3 for energies, which are extrapolated from a Gaussian smearing of 0.2 eV. Each energy had a search for lower electronic states. rev-vdW-DF2's also tested for a magnet, and the other methods have spin only where it found one. Free molecules and solids were relaxed in rev-vdW-DF2 too, in cells and meshes of their own, and each method has one cutoff for them and the slab. Atoms count as bonded within 1.22 times the sum of their covalent radii plus 0.1 Å, and hollows of different stacking aren't told apart. Wavenumbers are with the slab held still, so by the reduced mass the stretch of a bond to one of its atoms is too low, by up to about half where that atom is much the lighter.", "search": "The learned potential PET-MAD relaxed 112 starts, which were made by docking it at random sites. It then tried 64 changes to the lowest. Another learned potential relaxed 144 more starts. DFT relaxed 5 of the proposed structures.", "known_errors": ["Against 9 binding energies of H, O and small molecules on Ru, Rh and Ir, derived from measurements, the mean absolute error was 0.33 eV (29% of the mean size) in rev-vdW-DF2, 0.49 (43%) in r²SCAN+rVV10, 0.33 (29%) in optB88-vdW and 0.29 (25%) in RPBE. In rev-vdW-DF2, all of them were too strong. RPBE's error is mostly that of NH₃ and two alkanes, which it binds too weakly or not at all. In rev-vdW-DF2, 7 differences between them of over 0.2 eV (0.61 on average) were 25% off, and 100% had the right sign. So rev-vdW-DF2 missed our pass mark (0.2 eV and 25%, with differences under 50% off and 85% right in sign). Trends between faces are barely tested. No measured case had a halogen, a precursor or a large ligand, or was on Mo or a compound.", "A random 75 early fragments were searched again, about three times as hard and from another seed. In rev-vdW-DF2 that found a state over 0.1 eV lower (3% of a mean formation energy) in 6 of them, by at most 0.8 eV. The larger ones among them had had about 50 to 65 starts on PET-MAD, where later ones have 112."], "first_starts_that_became_something_else_on_PET-MAD": {"CH2CO* + O*": 1, "CHC(O)O* + H*": 1}, "formation_energy_eV": {"reaction": "2 CH4(g) + 2 H2O(g) → CH2C(O)O* + 5 H2(g)", "rev-vdW-DF2": 1.33, "r²SCAN+rVV10": 1.4, "optB88-vdW": 1.26, "RPBE": 2.83, "range": "1.57 eV, 92% of their mean size (0.14 eV without RPBE)", "signs": "agree"}, "in_rev-vdW-DF2": {"bonded": "C to 1 Ru (×2); O to 2 Ru; O to 1 Ru", "bonds_to_the_slab_Å": {"C1–Ru(s)": [2.19], "C4–Ru(s)": [2.51], "O5–Ru(s)": [2.13, 2.16], "O6–Ru(s)": [2.06]}, "own_bonds_Å": {"C1–H2": 1.11, "C1–H3": 1.09, "C1–C4": 1.45, "C4–O5": 1.36, "C4–O6": 1.29}, "bader_charge_e": -0.93, "bader_charges_e": {"C1": -0.16, "H2": 0.03, "H3": 0.07, "C4": 1.24, "O5": -1.03, "O6": -1.07}, "work_function_eV": {"clean": 5.2, "with_it": 5.1}, "d_band_centre_of_the_bonded_atoms_when_clean_eV": -1.38, "largest_move_of_a_slab_atom_Å": 0.11, "wavenumbers_cm-1": "115 141 210 299 335 365 467 585 620 687 848 929 981 1167 1312 1387 2888 3063", "poses_and_their_eV_above_it_on_the_structures_mesh": [["C to 1 Ru (×2); O to 2 Ru; O to 1 Ru", 0.0], ["C to 1 Ru; C to 2 Ru; O to 2 Ru (×2)", 0.1], ["C to 1 Ru (×2); O to 1 Ru; O to 2 Ru", 0.12], ["C to 1 Ru; O to 1 Ru (×2)", 0.15]], "structure_Å": "C1 0.00 0.00 1.89; H2 0.80 -0.70 2.18; H3 0.03 0.95 2.43; C4 -1.31 -0.60 1.79; O5 -1.40 -1.93 1.50; O6 -2.41 0.04 2.04; Ru(s) -0.24 0.38 -0.26; Ru(s) -0.29 -2.34 -0.27; Ru(s) -2.98 -2.37 0.08; Ru(s) -2.95 0.45 0.09"}, "run_times": ["a search for a fragment's poses with the learned potential PET-MAD (62 atoms): 240 s on 16 vCPUs (AMD EPYC).", "relaxations with a learned potential, and not DFT (62 atoms): 17 s on one shared H100.", "rev-vdW-DF2 relaxation of a slab, 6 runs (56 to 62 atoms): 27 to 207 s each on 16 vCPUs (AMD EPYC, Intel Xeon).", "rev-vdW-DF2 single point on a slab, with a search for lower electronic states, 4 runs (56 to 62 atoms): 19 to 508 s each on 16 vCPUs (AMD EPYC, Intel Xeon).", "r²SCAN+rVV10 single point on a slab, with a search for lower electronic states, 2 runs (56 to 62 atoms): 134 to 418 s each on 16 vCPUs (AMD EPYC, Intel Xeon).", "optB88-vdW single point on a slab, with a search for lower electronic states, 2 runs (56 to 62 atoms): 45 to 146 s each on 16 vCPUs (AMD EPYC, Intel Xeon).", "RPBE single point on a slab, with a search for lower electronic states, 2 runs (56 to 62 atoms): 42 to 65 s each on 16 vCPUs (AMD EPYC, Intel Xeon).", "rev-vdW-DF2 force constants of an adsorbate by finite differences in the DFT code (62 atoms): 449 s on 16 vCPUs (AMD EPYC)."]}